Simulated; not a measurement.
{"formula": "Ga2GeO5", "space_group": "Pnnm", "property": "band gap", "method": {"name": "HSE06, without phonons or spin–orbit coupling, but for the values that name the coupling", "program": "dft"}, "values": {"band_gap_eV": 4.48, "gap_type": "direct", "valence_top_at": "Γ", "conduction_bottom_at": "Γ", "least_direct_gap_eV": 4.48, "band_gap_with_spin_orbit_eV": 4.48}, "structure": {"cell": {"a": 8.12, "b": 8.286, "c": 5.842}, "sites": [["Ga", "4e", 0, 0, 0.2437], ["Ga", "4g", 0.1304, 0.3601, 0], ["Ge", "4g", 0.2464, 0.7511, 0], ["O", "4g", 0.0741, 0.1367, 0], ["O", "4g", 0.1003, 0.5983, 0], ["O", "4g", 0.4309, 0.638, 0], ["O", "8h", 0.2289, 0.8732, 0.2439]], "relaxed_in": "r²SCAN", "starting_structure": "a calculated one from the Materials Cloud three-dimensional crystals database, as copied in the data set Massive Atomic Diversity"}, "ground_state": {"method": "r²SCAN", "program": "dft", "energy_above_hull_meV_per_atom": 14, "band_gap_eV": 3.29, "magnetic_order": "none"}, "notes_on_the_results": {"notes": ["Spin–orbit coupling doesn't change the gap in r²SCAN on this structure, and so is taken not to change HSE06's."], "on_the_method": {"known_error": "In our tests on crystals other than halides to which it gave 4 to 6 eV, HSE06 missed 14 measured band gaps by 0.4 eV on average, nearly always too narrow, and 28 edges of absorption by as much, either way."}}, "run_times": {"this_property": ["HSE06 single point (32 atoms, 16 k-points): 59 s on 16 vCPUs (AMD EPYC).", "r²SCAN+SOC single point with band energies (32 atoms, 24 k-points, with a search for the band edges): 10 min on 16 vCPUs (AMD EPYC).", "Together these used 3.0 vCPU-hours.", "Of these, the runs added for a study of the band edges with spin–orbit coupling used 2.7 vCPU-hours."]}}